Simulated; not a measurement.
{"formula": "CsK2LaBr6", "space_group": "R3", "property": "effective masses", "method": {"name": "r²SCAN+rVV10 without spin–orbit coupling or phonons, as the bare bands' conductivity masses, averaged over each edge's carriers at 300 K", "program": "The DFT code and BoltzTraP2 26.3.1"}, "notes": ["A carrier's mass is the harmonic mean over directions.", "The distance to the next band is the least at one k-point, among the states within 0.1 eV of the edge.", "A density-of-states mass gives the effective density of states at 300 K, and can lie under the conductivity mass where a band isn't parabolic.", "Values are capped at 50 mₑ. A heavier mass is only rough, and the interpolation's noise can make it far too light.", "Coordinates of k are in the reciprocal axes of the conventional cell.", "The remaining notes are on the crystal's structure and ground state.", "The gap of a halide in r²SCAN+rVV10 is typically 25 to 35% too narrow, by our tests."], "caution": "Some of these results are doubtful; see the notes after them.", "structure": {"cell": {"a": 8.214, "c": 21.288}, "sites": [["Cs", "3a", 0, 0, 0], ["K", "3a", 0, 0, 0.2069], ["K", "3a", 0, 0, 0.7278], ["La", "3a", 0, 0, 0.524], ["Br", "9b", 0.0396, 0.3473, 0.1187], ["Br", "9b", 0.0871, 0.7157, 0.2806]], "relaxed_in": "r²SCAN+rVV10", "starting_structure": "a calculated one from the Alexandria database"}, "values": {"electron_mass_mₑ": "over 50", "electron_masses_by_direction_mₑ": {"in the ab plane": "over 50", "along c": "over 50"}, "electron_density_of_states_mass_mₑ": 40, "effective_density_of_conduction_states_at_300_K_per_cm3": 6.4e+21, "conduction_bottom_at": "zone-boundary point k = (0.5, 0, 0.5)", "distance_to_the_next_conduction_band_eV": 0.04, "hole_mass_mₑ": 16, "hole_masses_by_direction_mₑ": {"in the ab plane": 15, "along c": 19}, "hole_density_of_states_mass_mₑ": 19, "effective_density_of_valence_states_at_300_K_per_cm3": 2.1e+21, "valence_top_at": "near k = (0, 0.4, 0.6)", "distance_to_the_next_valence_band_eV": 0.0}, "ground_state": {"method": "r²SCAN+rVV10", "program": "dft", "energy_above_hull_meV_per_atom": 72, "magnetic_order": "none"}, "notes_on_the_results": {"notes": ["The conduction band comes within 0.02 eV of its bottom at a point near k = (0, 0.4, 0.6) too.", "Electrons, whose edge lies at the zone-boundary point k = (0.5, 0, 0.5): 3400 mₑ in the ab plane and 9300 along c, with a harmonic mean of 4300. Their band comes within 0.02 eV of that edge at a point near k = (0, 0.4, 0.6), where the gap counts as direct. Their density-of-states mass, with all bands and valleys, is 40.1 mₑ. At the edge's own wavevector, the next band lies 0.05 eV higher. Among the states within 0.1 eV of the edge, that vertical distance falls to about 0.04 eV.", "HSE06 puts the conduction bottom at Γ, so the electrons' masses may differ from these."], "on_the_method": {"known_error": "We have no test on bands as narrow as its electrons' and holes', whose masses depend strongly on the functional, and whose real carriers often hop as small polarons."}}, "run_times": {"this_property": ["r²SCAN+rVV10 single point with band energies, 3 runs (10 atoms, 3×3×3 k-mesh): from 10 s (bands at 2 k-points) to 20 s (bands at 23 k-points) on 4 vCPUs (Intel Xeon), summing to 41 s.", "r²SCAN+rVV10 single point with band energies, 3 runs (10 atoms, 3×3×3 k-mesh): from 20 s (bands at 167 k-points) to 44 s (bands at 320 k-points) on 16 vCPUs, summing to 94 s.", "BoltzTraP2, band interpolation and Boltzmann transport (10 atoms, 15 bands, 161 irreducible k-points): 5 s on 4 vCPUs (AMD EPYC).", "Together these used 28 vCPU-minutes."]}}